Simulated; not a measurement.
{"formula": "Tl2BeGeS4", "space_group": "I-4", "property": "orbital make-up of the electronic states", "method": {"name": "r²SCAN, with Löwdin's projections of the states", "program": "our DFT code", "known_error": "In our tests on 61 crystals, our DFT code and VASP agreed within 0.05 eV on a centre and 1 point on a share nine times in ten, but another choice of orbitals often changes a share by 10 to 60% of itself, and typically moves a centre by 0.1 eV, or by 0.3 for an early metal's d and 0.7 for a metal's p."}, "notes": ["Our DFT code projects the states on free atoms' orbitals, made orthogonal by Löwdin's method, and our own script averages over energy, so counts and shares are approximate.", "A shell's centre is the mean energy of the middle 80% of its filled states, over all its element's atoms, and its marks are the means around their 10% and 90% points. Its count includes its share of the bonds, so a formally empty shell has one too.", "Energies are from the valence-band top, and states are counted down to −17 eV. A shell may have gaps between its marks, so its centre is a mean and needn't be a level. Weight in a distant band can pull a mark far out, and the centre too.", "The shares of the highest filled and the lowest empty state are means over any states that are degenerate with them. Those within 0.3 eV can differ, since a flatter band nearby can outweigh that state.", "The rest of the states lies in shells that aren't named, such as most elements' outer s, or in no orbital, as between the atoms.", "These states are calculated without spin–orbit coupling, which would split Tl 6p.", "The remaining notes are on the crystal's structure and ground state.", "The gap in r²SCAN is typically 20 to 30% too narrow, by our tests.", "With spin–orbit coupling a gap in r²SCAN is usually too narrow, so it needn't be nearer the real one than the gap without."], "values": {"filled_shells": {"Tl 6s": {"electrons_per_atom": 1.9, "centre_eV": -4.15, "lower_mark_eV": -5.8, "upper_mark_eV": -0.8}, "Tl 6p": {"electrons_per_atom": 0.8, "centre_eV": null, "lower_mark_eV": null, "upper_mark_eV": -1.4}, "Ge 4s": {"electrons_per_atom": 1.2, "centre_eV": -10.16, "lower_mark_eV": -14.3, "upper_mark_eV": -6.1}, "Ge 4p": {"electrons_per_atom": 2.2, "centre_eV": null, "lower_mark_eV": null, "upper_mark_eV": -2.3}, "S 3p": {"electrons_per_atom": 4.5, "centre_eV": -2.66, "lower_mark_eV": -5.9, "upper_mark_eV": -0.9}}, "shares_within_0.3_eV_of_the_valence_band_top_percent": {"S 3p": 72, "Tl 6s": 23, "Tl 6p": 2, "Ge 4p": 1, "the rest": 3}, "shares_within_0.3_eV_of_the_conduction_band_bottom_percent": {"S 3p": 34, "Ge 4s": 24, "Tl 6p": 22, "Ge 4p": 2, "Tl 6s": 1, "the rest": 18}, "shares_of_the_highest_filled_state_percent": {"S 3p": 75, "Tl 6s": 22, "the rest": 3}, "shares_of_the_lowest_empty_state_percent": {"S 3p": 34, "Ge 4s": 27, "Tl 6p": 20, "the rest": 20}}, "structure": {"cell": {"a": 6.789, "c": 8.125}, "sites": [["Tl", "2a", 0, 0, 0], ["Tl", "2c", 0, 0.5, 0.25], ["Be", "2b", 0, 0, 0.5], ["Ge", "2d", 0, 0.5, 0.75], ["S", "8g", 0.1359, 0.2481, 0.6133]], "relaxed_in": "r²SCAN", "starting_structure": "a calculated one from the Alexandria database"}, "ground_state": {"method": "r²SCAN", "program": "our DFT code", "energy_above_hull_meV_per_atom": 72, "magnetic_order": "none"}, "notes_on_the_results": {"notes": ["Part of Tl 6p lies far down, among the s bands, which pull its lower mark down to −13.3 eV, and can pull its centre too, which comes out at −4.22 eV, so neither is given as a value.", "Part of Ge 4p lies far down, among the s bands, which pull its lower mark down to −12.9 eV, and can pull its centre too, which comes out at −6.35 eV, so neither is given as a value."]}, "run_times": {"this_property": ["Our DFT code, r²SCAN single point with density of states (8 atoms, 5×5×5 k-mesh, 12×12×12 k-mesh for the density of states): 13 s on 16 vCPUs (AMD EPYC)."]}}